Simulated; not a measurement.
{"formula": "Cs2Ag3CeF12", "space_group": "C2", "property": "band gap", "method": {"name": "HSE06, without phonons or spin–orbit coupling", "program": "dft", "known_error": "We have no test on such magnets, and in our tests on 44 magnetic insulators of 3d metals HSE06 missed the measured gap by 0.7 eV on average."}, "notes": ["Whether the gap is direct is judged in the zone of the magnetic cell, which is twice as large as the crystal's primitive cell and folds its bands.", "The remaining notes are on the crystal's structure and ground state.", "r²SCAN can choose the wrong magnetic order, or give one to a crystal that really has none."], "structure": {"cell": {"a": 13.053, "b": 7.751, "c": 8.478, "beta": 120.57}, "sites": [["Cs", "4c", 0.1128, 0, 0.3083], ["Ag", "2a", 0, 0.5354, 0], ["Ag", "4c", 0.2473, 0.2977, 0.0054], ["Ce", "2b", 0, 0.5749, 0.5], ["F", "4c", 0.0893, 0.5905, 0.3441], ["F", "4c", 0.1139, 0.7869, 0.657], ["F", "4c", 0.1211, 0.7322, 0.0533], ["F", "4c", 0.1243, 0.3364, 0.0921], ["F", "4c", 0.1303, 0.3851, 0.6743], ["F", "4c", 0.1807, 0.0466, 0.9546]], "relaxed_in": "r²SCAN", "starting_structure": "a calculated one from the Alexandria database"}, "values": {"band_gap_eV": 2.57, "gap_type": "indirect", "least_direct_gap_eV": 2.66, "sizes_of_the_largest_moments_within_atomic_spheres_μB": {"Ag": 0.6, "F": 0.17}}, "ground_state": {"method": "r²SCAN", "program": "dft", "energy_above_hull_meV_per_atom": 62, "band_gap_eV": 0.8, "magnetic_order": "antiferromagnetic"}, "notes_on_the_results": {"notes": ["The remaining notes are on the crystal's structure and ground state.", "The crystal's relaxation began in space group R-3m with 18 atoms in the primitive cell, and didn't keep that symmetry."]}, "run_times": {"this_property": ["HSE06 single point with band energies (36 atoms, 12 k-points, bands at 7 k-points, spin-polarised): 16 min on 32 vCPUs (Intel Xeon)."]}}